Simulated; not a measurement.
{"formula": "IrCuCdH6", "space_group": "C2", "property": "spin–orbit splittings at the band edges", "method": {"name": "r²SCAN with spin–orbit coupling", "program": "dft", "known_error": "In our tests on 11 semiconductors with no atom heavier than tellurium, r²SCAN's split-off energies were typically 5% under the measured ones (in Carrier and Wei, arXiv:cond-mat/0403409), while its gaps are usually too narrow, and its spin splittings have had only one test against measurement (Sakano et al., arXiv:1205.3005)."}, "notes": ["The bands, and so the gap, were made self-consistent with spin–orbit coupling, with no atom moved.", "Coordinates of k are in the reciprocal axes of the conventional cell."], "values": {"r²SCAN_gap_without_the_coupling_eV": 1.04, "r²SCAN_gap_with_the_coupling_eV": 0.97, "valence_top_at": "near k = (0.01, 0, −0.23)", "conduction_bottom_at": "near k = (0.71, 0, −0.36)", "valence_spin_splitting_meV": 49, "conduction_spin_splitting_meV": 170}, "structure": {"cell": {"a": 5.089, "b": 7.655, "c": 5.055, "beta": 112.4}, "sites": [["Ir", "2a", 0, 0, 0], ["Cu", "2a", 0, 0.3486, 0], ["Cd", "2b", 0, 0.8845, 0.5], ["H", "4c", 0.1461, 0.1579, 0.2451], ["H", "4c", 0.1954, 0.8375, 0.1976], ["H", "4c", 0.2035, 0.5387, 0.0583]], "relaxed_in": "r²SCAN", "starting_structure": "a calculated one from the Alexandria database"}, "ground_state": {"method": "r²SCAN", "program": "dft", "energy_above_hull_meV_per_atom": 35, "magnetic_order": "none"}, "notes_on_the_results": {"notes": ["Without the coupling, neither edge is a threefold level that lies clear of the other bands, so no split-off energy is given.", "Spins at the valence edge: the band's two branches lie 49 meV apart, with their spins roughly along [1 0 3]. The edge is a valley away from the k-points at which time reversal makes them meet, so it has no linear coefficient. Of such points the band comes nearest to the edge at the zone-boundary point k = (0, 0, 0.5), 57 meV lower, near which its branches part by 2αk, with α of 0.23 eV Å along [3 0 −1] and next to nothing across it.", "Spins at the conduction edge: the band's two branches lie 167 meV apart, with their spins along [2 0 3]. The edge is a valley away from the k-points at which time reversal makes them meet, so it has no linear coefficient. Of such points the band comes nearest to the edge at the zone-boundary point k = (0, 1, 0.5), 177 meV higher, near which its branches part by 2αk, with α of 0.48 eV Å roughly along [2 0 1] and next to nothing across it.", "The remaining notes are on the crystal's structure and ground state.", "At its size, the gap in r²SCAN is typically 20 to 40% too narrow, by our tests, and can be under half the real one."]}, "run_times": {"this_property": ["r²SCAN+SOC single point with band energies (9 atoms, 100 k-points, with a search for the band edges over many further k-points): 16 s on 16 vCPUs (Intel Xeon)."]}}